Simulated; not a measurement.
{"series": "Guests in Hf, between the sites", "what_changes": "the guest", "about": "These values are gathered from the members' own records, and the series may have further members that aren't given here. A pair of members is compared in the methods that have both. The methods disagree on it if two put it in opposite orders, each by more than any stated margin, and it's otherwise too close to tell if one is within that margin. Signs are counted likewise. A percentage is null where the mean size is within the margin. Agreement between methods doesn't show that they're right.", "quantities": [{"quantity": "the solution energy from the guest's element, in eV", "methods_and_checks": ["Calculated in the DFT code at 0 K, at r²SCAN's structures, which began from a learned potential's search. The other methods are single points. These solution energies haven't been checked against measurements."], "members": [{"member": "Li", "r²SCAN": 2.86, "PBEsol": 2.87, "RPBE": 2.83, "optB86b-vdW": 2.87}, {"member": "Be", "r²SCAN": 1.76, "PBEsol": 1.82, "RPBE": 1.66, "optB86b-vdW": 1.78}, {"member": "Si", "r²SCAN": 0.79, "PBEsol": 0.86, "RPBE": 0.72, "optB86b-vdW": 0.95}, {"member": "Cr", "r²SCAN": 2.96, "PBEsol": 2.57, "RPBE": 2.72, "optB86b-vdW": 2.58}, {"member": "Mn", "r²SCAN": 2.33, "PBEsol": 1.83, "RPBE": 1.89, "optB86b-vdW": 1.78}, {"member": "Fe", "r²SCAN": 2.09, "PBEsol": 1.43, "RPBE": 1.56, "optB86b-vdW": 1.42}, {"member": "Co", "r²SCAN": 1.46, "PBEsol": 1.15, "RPBE": 1.21, "optB86b-vdW": 1.14}, {"member": "Ni", "r²SCAN": 1.25, "PBEsol": 1.2, "RPBE": 1.18, "optB86b-vdW": 1.18}, {"member": "Cu", "r²SCAN": 2.16, "PBEsol": 2.17, "RPBE": 2.12, "optB86b-vdW": 2.16}, {"member": "Zn", "r²SCAN": 2.42, "PBEsol": 2.47, "RPBE": 2.46, "optB86b-vdW": 2.48}, {"member": "Ru", "r²SCAN": 1.49, "PBEsol": 1.67, "RPBE": 1.51, "optB86b-vdW": 1.61}, {"member": "Rh", "r²SCAN": 1.11, "PBEsol": 1.22, "RPBE": 1.1, "optB86b-vdW": 1.19}, {"member": "Pd", "r²SCAN": 1.77, "PBEsol": 1.77, "RPBE": 1.72, "optB86b-vdW": 1.78}, {"member": "Ag", "r²SCAN": 3.56, "PBEsol": 3.42, "RPBE": 3.57, "optB86b-vdW": 3.5}, {"member": "Ir", "r²SCAN": 0.96, "PBEsol": 1.18, "RPBE": 0.97, "optB86b-vdW": 1.1}], "agreement": {"margin": 0.05, "PBEsol against r²SCAN": {"on_each_member's_sign": {"agree": 15, "disagree": 0}, "on_each_pair's_order": {"agree": 91, "disagree": 6, "too_close_to_tell": 8}, "mean_difference": -0.0893, "mean_absolute_difference_as_percent_of_the_mean_size": 9.5, "mean_absolute_difference_in_changes_between_members_as_percent_of_their_mean_size": 30.7}, "RPBE against r²SCAN": {"on_each_member's_sign": {"agree": 15, "disagree": 0}, "on_each_pair's_order": {"agree": 97, "disagree": 4, "too_close_to_tell": 4}, "mean_difference": -0.117, "mean_absolute_difference_as_percent_of_the_mean_size": 6.6, "mean_absolute_difference_in_changes_between_members_as_percent_of_their_mean_size": 19.2}, "optB86b-vdW against r²SCAN": {"on_each_member's_sign": {"agree": 15, "disagree": 0}, "on_each_pair's_order": {"agree": 92, "disagree": 5, "too_close_to_tell": 8}, "mean_difference": -0.0967, "mean_absolute_difference_as_percent_of_the_mean_size": 9.1, "mean_absolute_difference_in_changes_between_members_as_percent_of_their_mean_size": 29.8}}}, {"quantity": "the migration barrier as an interstitial, along the easiest direction, in eV", "methods_and_checks": ["Calculated in the DFT code at 0 K, at r²SCAN's structures, which began from a learned potential's search. The other methods are single points. Fast diffusers' activation energies in Ti and Zr were on average 24% off the measured ones. That misses our mark for the values."], "members": [{"member": "Li", "r²SCAN": 0.28, "PBEsol": 0.21, "RPBE": 0.17, "optB86b-vdW": 0.2}, {"member": "Be", "r²SCAN": 0.89, "PBEsol": 0.85, "RPBE": 0.93, "optB86b-vdW": 0.87}, {"member": "Si", "r²SCAN": 1.02, "PBEsol": 0.83, "RPBE": 1.05, "optB86b-vdW": 0.86}, {"member": "Cr", "r²SCAN": 0.15, "PBEsol": 0.15, "RPBE": 0.06, "optB86b-vdW": 0.11}, {"member": "Mn", "r²SCAN": 0.15, "PBEsol": 0.12, "RPBE": 0.19, "optB86b-vdW": 0.16}, {"member": "Fe", "r²SCAN": 0.12, "PBEsol": 0.16, "RPBE": 0.19, "optB86b-vdW": 0.19}, {"member": "Co", "note": "Its own record lists a doubt.", "r²SCAN": 0.17, "PBEsol": 0.25, "RPBE": 0.23, "optB86b-vdW": 0.26}, {"member": "Ni", "note": "Its own record lists a doubt.", "r²SCAN": 0.27, "PBEsol": 0.36, "RPBE": 0.36, "optB86b-vdW": 0.38}, {"member": "Cu", "note": "Its own record lists a doubt.", "r²SCAN": 0.45, "PBEsol": 0.44, "RPBE": 0.5, "optB86b-vdW": 0.44}, {"member": "Zn", "r²SCAN": 0.56, "PBEsol": 0.48, "RPBE": 0.59, "optB86b-vdW": 0.51}, {"member": "Ru", "note": "Its own record lists a doubt.", "r²SCAN": 0.24, "PBEsol": 0.25, "RPBE": 0.32, "optB86b-vdW": 0.27}, {"member": "Rh", "r²SCAN": 0.11, "PBEsol": 0.14, "RPBE": 0.17, "optB86b-vdW": 0.16}, {"member": "Pd", "r²SCAN": 0.03, "PBEsol": 0.03, "RPBE": 0.04, "optB86b-vdW": 0.03}, {"member": "Ag", "note": "Its own record lists a doubt.", "r²SCAN": 0.14, "PBEsol": 0.14, "RPBE": 0.02, "optB86b-vdW": 0.1}, {"member": "Ir", "note": "Its own record lists a doubt.", "r²SCAN": 0.16, "PBEsol": 0.2, "RPBE": 0.24, "optB86b-vdW": 0.22}], "agreement": {"margin": 0.05, "all methods": {"on_each_member's_sign": {"agree": 13, "disagree": 0, "too_close_to_tell": 2}, "on_each_pair's_order": {"agree": 71, "disagree": 2, "too_close_to_tell": 32}}, "PBEsol against r²SCAN": {"on_each_member's_sign": {"agree": 14, "disagree": 0, "too_close_to_tell": 1}, "on_each_pair's_order": {"agree": 75, "disagree": 0, "too_close_to_tell": 30}, "mean_difference": -0.00867, "mean_absolute_difference_as_percent_of_the_mean_size": 15.0, "mean_absolute_difference_in_changes_between_members_as_percent_of_their_mean_size": 25.4}, "RPBE against r²SCAN": {"on_each_member's_sign": {"agree": 13, "disagree": 0, "too_close_to_tell": 2}, "on_each_pair's_order": {"agree": 75, "disagree": 2, "too_close_to_tell": 28}, "mean_difference": 0.0213, "mean_absolute_difference_as_percent_of_the_mean_size": 20.3, "mean_absolute_difference_in_changes_between_members_as_percent_of_their_mean_size": 24.5}, "optB86b-vdW against r²SCAN": {"on_each_member's_sign": {"agree": 14, "disagree": 0, "too_close_to_tell": 1}, "on_each_pair's_order": {"agree": 74, "disagree": 1, "too_close_to_tell": 30}, "mean_difference": 0.00133, "mean_absolute_difference_as_percent_of_the_mean_size": 17.3, "mean_absolute_difference_in_changes_between_members_as_percent_of_their_mean_size": 27.3}}}]}